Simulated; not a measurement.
{"formula": "Y6RhS5", "space_group": "C2/m", "property": "plasma frequency and Fermi velocity", "method": {"name": "r²SCAN", "program": "The DFT code and BoltzTraP2 26.3.1", "known_error": "In our tests on 28 metals, its plasma frequencies missed the measured ones by 13% in the median and were mostly too high, most of all in the magnets Fe and FeSn, at 1.7 and 2.6 times the measured."}, "notes": ["BoltzTraP2 interpolated the bands from 1810 irreducible k-points. The sums over the Fermi surface are at 300 K, without spin–orbit coupling. The plasma frequency is Drude's, unscreened. All electrons are taken to have one mean free path λ, which isn't calculated. Correlations that make electrons heavier are left out."], "structure": {"cell": {"a": 6.842, "b": 11.862, "c": 6.817, "beta": 109.58}, "sites": [["Y", "4i", 0.2453, 0, 0.7532], ["Y", "8j", 0.2446, 0.164, 0.2441], ["Rh", "2a", 0, 0, 0], ["S", "2d", 0, 0.5, 0.5], ["S", "4g", 0, 0.3341, 0], ["S", "4h", 0, 0.1717, 0.5]], "relaxed_in": "r²SCAN", "starting_structure": "a calculated one from the Alexandria database"}, "values": {"plasma_frequency_eV": 2.32, "rms_fermi_velocity_1e5_m_per_s": 2.85, "resistivity_times_mean_free_path_1e-16_ohm_m2": 27.6, "lowest_plasma_frequency_eV": 2.15, "highest_plasma_frequency_eV": 2.51, "resistivity_times_mean_free_path_along_best_axis_1e-16_ohm_m2": 24.0, "resistivity_times_mean_free_path_along_worst_axis_1e-16_ohm_m2": 32.2}, "ground_state": {"method": "r²SCAN", "program": "dft", "energy_above_hull_meV_per_atom": 5, "magnetic_order": "none"}, "notes_on_the_results": {"notes": ["The plasma frequency is 2.51 eV at 7° from a, 2.29 at 7° from the normal to the ab plane and 2.15 along b, with a root mean square of 2.32. On their own k-mesh, these sums have 0.55 states per eV and atom at the Fermi level.", "The resistivity times λ is 24.0 × 10⁻¹⁶ Ω m² at 6° from the normal to the bc plane, 27.6 at 6° from c and 32.2 along b, with a harmonic mean of 27.6."]}, "run_times": {"this_property": ["r²SCAN single point with band energies, 7 runs (12 atoms, 192 k-points): from 14 s (bands at 94 k-points) to 70 s (bands at 1,810 k-points) on 16 vCPUs (AMD EPYC), summing to 3.9 min.", "BoltzTraP2, band interpolation and Boltzmann transport, 4 runs (12 atoms, 4 bands): from 4 s (94 irreducible k-points) to 17 s (1,810 irreducible k-points) on 4 vCPUs (AMD EPYC), summing to 30 s.", "Together these used 65 vCPU-minutes."]}}